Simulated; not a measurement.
{"formula": "Zr4CuSi4", "space_group": "C2/m", "property": "surface energy and work function", "of": {"face": "(0 0 1)", "termination": "half a plane of Cu, with ZrSi at 1.25 Å beneath it as cut"}, "method": {"name": "r²SCAN on a slab", "program": "dft", "known_error": "In our r²SCAN tests, work functions were 0.2 eV too low on average and up to 0.7 (37 faces of 16 crystals), and five elements' mean surface energies within 21% of measurement; compounds' are untested."}, "notes": ["The surface stress is rough: in our test on one face of a metal, it went from 0.8 to 1.9 N/m with the mesh and the thickness.", "The cut leaves half of one plane on each side, and a face that ends in a whole plane can have very different values.", "The cut breaks 21.5 Zr–Cu (3.08 to 3.14 Å), 10.8 Cu–Si (2.38 Å), 10.8 Zr–Si (2.81 Å) and 10.8 Zr–Zr (3.30 Å) bonds per nm², for the two new faces together.", "The slab is bare and stoichiometric. A learned potential (PET-OMat) chose its cut and starting positions, from which r²SCAN relaxed it. A reconstruction may have been missed, and no other thickness was tried."], "structure": {"cell": {"a": 9.83, "b": 3.783, "c": 8.698, "beta": 109.44}, "sites": [["Zr", "4i", 0.1085, 0, 0.3802], ["Zr", "4i", 0.2442, 0, 0.8424], ["Cu", "2a", 0, 0, 0], ["Si", "4i", 0.3876, 0, 0.386], ["Si", "4i", 0.4639, 0, 0.1482]], "relaxed_in": "r²SCAN", "starting_structure": "a guess, made by putting other elements into another crystal's structure, and relaxing or resizing it with learned potentials", "slab": {"atoms": 36, "thickness_A": 16.4, "surface_cell": {"a": 5.27, "b": 7.51, "gamma": 109.8}}}, "values": {"surface_energy_J_per_m2": 1.9, "work_function_eV": 4.02, "tensile_surface_stress_averaged_over_directions_N_per_m": 0.6, "outer_atoms_move_out_from_slab_middle_A": {"Cu": -0.44}}, "ground_state": {"method": "r²SCAN", "program": "dft", "energy_above_hull_meV_per_atom": 0, "magnetic_order": "none"}, "notes_on_the_results": {"notes": ["Another cut of this face gives 1.92 J/m²."]}, "run_times": {"this_property": ["The learned potential PET-OMat, first guess at the structure, which DFT may not use (9 atoms): 9 s on 4 vCPUs (AMD EPYC).", "The learned potential PET-OMat, screening and relaxations of candidate slabs, 3 runs (at most 112 atoms): from 21 s (1 face) to 3.5 min (16 faces) on 16 vCPUs, summing to 4.2 min.", "r²SCAN relaxation in a fixed cell, 4 runs (cell with vacuum): from 15 s (18 atoms, 100 k-points, 5 steps) to 80 s (45 atoms, 28 k-points, 5 steps) on 16 vCPUs, summing to 3.1 min.", "r²SCAN single point, 8 runs: from 26 s (9 atoms, 1,800 k-points) to 49 s (45 atoms, 55 k-points, cell with vacuum) on 16 vCPUs, summing to 4.7 min.", "Together these used 3.2 vCPU-hours.", "These runs were for 4 cuts of its faces together."]}}